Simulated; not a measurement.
{"formula": "GdRhI", "space_group": "P-3m1", "property": "Mössbauer parameters", "of": {"nucleus": "155Gd"}, "method": {"name": "r²SCAN+rVV10", "program": "dft", "known_error": "In our tests its isomer shifts missed 17 measured ones by 0.02 mm/s on average, of a range of 0.7."}, "notes": ["The parameters are for atoms at rest. Velocities are for the γ ray of 86.5 keV. The coupling is eQVzz, for the ground level's tabulated quadrupole moment Q of +1270 mb (Stone, IAEA, INDC(NDS)-0833, 2021).", "The isomer shift is against a source in SmPd₃, from the density at the nucleus by a straight line that is fitted to the measured shifts of 17 sites. Thirteen of those sites are in closely related silicides, and none is in an oxide. In our tests on three metals, Vzz was 0.4 to 1.6 times the measured one.", "Spin–orbit coupling is left out, which can move the gradients at and beside Gd and I. In our tests it moved some heavy elements' by next to nothing, and Bi's in Bi₂Se₃ by over half.", "The gradients are those of the magnetic state, whose order, uneven filling of the orbitals or slight distortion can give a site a gradient or an asymmetry that the structure's symmetry forbids.", "The remaining notes are on the crystal's structure and ground state.", "Without a U, r²SCAN+rVV10 can turn an insulating oxide or halide with moments into a metal."], "caution": "The crystal's structure or ground state is in some doubt; see the notes after the results.", "values": {"sites": {"Gd": {"isomer_shift_mm_per_s": 0.37, "quadrupole_coupling_mm_per_s": -2.89, "Vzz_1e21_V_per_m2": -6.57, "asymmetry": 0.01, "Vzz_axis": "along c"}}}, "structure": {"cell": {"a": 4.27, "c": 11.072}, "sites": [["Gd", "2c", 0, 0, 0.1611], ["Rh", "2d", "1/3", "2/3", 0.0036], ["I", "2d", "1/3", "2/3", 0.6534]], "relaxed_in": "r²SCAN+rVV10", "starting_structure": "a calculated one from the Alexandria database"}, "ground_state": {"method": "r²SCAN+rVV10", "program": "dft", "energy_above_hull_meV_per_atom": 10, "magnetic_order": "antiferromagnetic", "kind_of_order_is_decided_in_this_method": false}, "notes_on_the_results": {"notes": ["No hyperfine field is given, since in our tests at Eu and Gd its contact part was 3 to 8 times the whole measured field.", "The remaining notes are on the crystal's structure and ground state.", "The magnetic order is undecided, since the lowest states are too close to rank with confidence.", "r²SCAN+rVV10 can choose the wrong magnetic order in a metal."]}, "run_times": {"this_property": ["r²SCAN+rVV10 single point with electric field gradients, 2 runs (12 atoms, spin-polarised): 57 s (270 k-points) and 1.8 min (528 k-points) on 16 vCPUs (AMD EPYC)."]}}